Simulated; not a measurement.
{"title": "On GaF₃(01-12) at its fivefold site, Ga(CH₃)₃ hands one CH₃ to one Ga atom, and leaves with one of the surface's halogen atoms", "sort": "barrier of a ligand exchange", "process": "A model of a step in thermal atomic layer etching. Materials and reagents are varied systematically, so this pair needn't be a known or workable etch.", "equation": "F* + Ga(CH₃)₃ → CH₃* + GaF(CH₃)₂", "notation": "A star marks what is bound to the surface. Each gas is the one written molecule, though some would condense or form dimers, as those of Al and Ga do strongly.", "surface": "GaF₃(01-12) at its fivefold site. The reacting atom is one of the top Ga atoms, chosen for its low coordination. It starts with 5 F as neighbours, of which no F is terminal. Only paths that hand the ligand to that atom were searched.", "series": [{"series": "On fluorides and fluorinated surfaces, Ga(CH₃)₃ hands one CH₃ to a metal atom, and leaves with one of the surface's halogen atoms", "what_changes": "the surface", "here": "GaF₃(01-12) at its fivefold site"}, {"series": "On surfaces of GaF₃, Ga(CH₃)₃ hands one CH₃ to a metal atom, and leaves with one of the surface's halogen atoms", "what_changes": "the face or the site", "here": "GaF₃(01-12) at its fivefold site"}, {"series": "On the fivefold site of the (01-12) face of a trifluoride of corner-sharing octahedra, Ga(CH₃)₃ hands one CH₃ to a metal atom, and leaves with one of the surface's halogen atoms", "what_changes": "the compound", "here": "GaF₃"}, {"series": "On GaF₃(01-12) at its fivefold site, a reagent hands one CH₃ to one Ga atom, and leaves with one of the surface's halogen atoms", "what_changes": "the reagent", "here": "Ga(CH₃)₃"}, {"series": "On GaF₃(01-12) at its fivefold site, M(CH₃)₃ hands one CH₃ to one Ga atom, and leaves with one of the surface's halogen atoms", "what_changes": "the central atom M", "here": "Ga"}, {"series": "On GaF₃(01-12) at its fivefold site, GaL₃ hands one L to one Ga atom, and leaves with one of the surface's halogen atoms", "what_changes": "the ligand L", "here": "CH₃"}], "method": {"slab": "The slab was cut from the crystal, at r²SCAN+rVV10's lattice, as a stoichiometric and nonpolar one whose ending the learned potential PET-MAD chose. Both its sides were relaxed in r²SCAN+rVV10 before its lowest atoms were held. For this record DFT relaxed all but the 56 held atoms of the slab's 192 (Ga₄₈F₁₄₄), in a periodic cell of 14.21 by 14.21 Å at 86° (2.01 nm²) that is 30 Å high.", "dft": "Plane-wave PAW DFT, with a cutoff of 570 eV (around which the plane waves fade out), the Γ point alone, Gaussian smearing of 0.02 eV and a dipole correction. Each gas is one molecule in a box, at the same cutoff. Structures were converged on r²SCAN+rVV10's own forces, to 0.03 eV/Å unless a doubt says otherwise, by our optimiser, in which a learned potential only chooses the next point. Each energy is then a single point with a search for lower electronic states, magnetic ones included. The values in HSE06-D3(BJ), rev-vdW-DF2, RPBE and ωB97M-V are such single points on r²SCAN+rVV10's structures, and not those methods' own minima or saddles. RPBE has no dispersion term, so can put a state that dispersion binds, as it does a large adsorbed molecule, far too high.", "search": "Paths were searched with the potential PET-MAD (PET-MAD-S 1.6, learned from r²SCAN without spin), with D3(BJ) added. From 48 choices of reacting atoms it relaxed 248 poses with the bonds half made, tried to climb from 50 of them to saddles, and drove the bonds from 20 other starts, and found 34 paths, repeats included. The choices were of these sorts: Ga goes to a terminal F that isn't bonded to that Ga atom; Ga goes to a bridging F of the same Ga atom; Ga goes to a bridging F that isn't bonded to that Ga atom. 3 of the lowest paths were then tried in DFT. The record gives one that runs downhill from the gas if there is one, and otherwise the lowest, preferring those without side reactions. A lower path, or another reaction altogether, may exist. Any barrier between the gas and the path's start wasn't searched for in DFT. Where a path's products lie above its saddle, it was ranked mostly by their energy in the potential. The potential also searched for deeper bound states, from about 30 starts in which the ligand had already passed.", "warnings": "The optimiser's points go through the program's interface for dynamics, which can warn of a trajectory's energy whenever the search jumps to an unrelated structure. A real change of electronic state at a given structure shows against its single point, and is then listed as a doubt."}, "known_errors": ["This sort missed our check against the temperatures at which chlorosilanes begin to exchange Cl for F on fluoride powders, which tests only an order. Over 14 cases, the path's highest point over the free reagent in r²SCAN+rVV10 put 16 of 22 like pairs (73%) in the measured order, where the mark was 75% and chance gives 50%. No other reagent or sort of surface was tested. Si(CH₃)₄, which doesn't react, lay above SiCl₄ on 5 of the 5 fluorides that have both values, where the mark was 5 of 6. No single step's measured barrier was found.", "A search with twice the effort and another seed led DFT to a highest saddle or a product over 0.1 eV lower in 8 of 28 repeated cases (by up to 1.19 eV), and to another sort of outcome in 3. On bare oxides alone, it found a lower one in 4 of 7. A finer k-mesh changed 14 cases' energies by 0.003 eV on average (0.4% of their mean size), and by at most 0.01.", "Molecules and crystals passed our check of the changes between like cases, against measured or tabulated enthalpies, which include the vibrations that these energies lack. r²SCAN+rVV10's mean errors, with their shares of the enthalpies' mean size, were 0.17 eV (5%) for 19 sublimations of halides, 0.10 eV (9%) for 13 gaseous dimers and adducts, 0.31 eV (33%) for 9 gas reactions that each exchange two to four F for Cl (half of it from InF₃ alone) and 0.33 eV (35%) for 4 reactions that form gaseous acetylacetonates. In the first two groups its values mostly lie above the enthalpies. On r²SCAN+rVV10's structures the four shares were 4, 8, 50 and 52% in HSE06-D3(BJ); 11, 10, 39 and 46% in rev-vdW-DF2; 43, 42, 41 and 53% in RPBE; 4, 5, 35 and 24% in ωB97M-V.", "Energies are electronic ones, extrapolated to no smearing, with no zero-point, thermal or entropy terms and no spin–orbit coupling. They hold for this slab and coverage, and the slab's size wasn't varied for this case."], "reacting_bonds": {"site_and_mechanism": "Ga goes to a terminal F that isn't bonded to that Ga atom", "bonds_to_form": ["C202–Ga44", "Ga193–F183"], "bonds_to_break": ["Ga193–C202"], "bonds_free_to_break_or_stay": ["F183–Ga45"]}, "outcome": "No barrier was found along this path. DFT followed it downhill to the reacted state. It starts 0.15 eV below the reactants apart, with the gas's nearest atom 2.9 Å from one of the surface's. This path's largest rise is from the path's end to the products apart. Off this path, a larger rise is the leaving molecule's desorption (with any later settling of the surface), after the exchange, from the most strongly bound state that a separate search found.", "values": [{"quantity": "barrier from the path's start to its end", "definition": "No saddle was found, in r²SCAN+rVV10. The other methods didn't test that.", "eV": {"r²SCAN+rVV10": 0.0}}, {"quantity": "largest rise", "definition": "Each method's own largest rise from one state to a later one, between the reactants and the products, among the path's states that it calculated. In r²SCAN+rVV10 it's from the path's end to the products apart.", "eV": {"r²SCAN+rVV10": 2.3, "HSE06-D3(BJ)": 2.14, "rev-vdW-DF2": 1.89, "RPBE": 1.03, "ωB97M-V": 2.22}, "agreement": "The slab's 4 methods with dispersion span 0.41 eV, or 18% of r²SCAN+rVV10's value."}, {"quantity": "reaction energy", "definition": "The energy of the products apart less that of the reactants apart. It's negative where the step releases energy. The surface after was relaxed from this path's end, and may not be in its lowest form.", "eV": {"r²SCAN+rVV10": 0.21, "HSE06-D3(BJ)": 0.23, "rev-vdW-DF2": 0.04, "RPBE": 0.24, "ωB97M-V": 0.19}, "agreement": "The slab's 4 methods with dispersion agree on the sign, and span 0.19 eV, or 90% of r²SCAN+rVV10's value. RPBE, without dispersion, has the same sign as r²SCAN+rVV10."}, {"quantity": "reaction energy before anything leaves", "definition": "The energy of the path's end less that of the reactants apart.", "eV": {"r²SCAN+rVV10": -2.09, "HSE06-D3(BJ)": -1.91, "rev-vdW-DF2": -1.85, "RPBE": -0.8, "ωB97M-V": -2.02}, "agreement": "The slab's 4 methods with dispersion agree on the sign, and span 0.24 eV, or 11% of r²SCAN+rVV10's value. RPBE, without dispersion, has the same sign as r²SCAN+rVV10."}, {"quantity": "desorption energy of what leaves", "definition": "The energy of the products apart less that of the path's end. It includes the surface's relaxation afterwards, and no barrier to it was searched for.", "eV": {"r²SCAN+rVV10": 2.3, "HSE06-D3(BJ)": 2.14, "rev-vdW-DF2": 1.89, "RPBE": 1.03, "ωB97M-V": 2.22}, "agreement": "The slab's 4 methods with dispersion agree on the sign, and span 0.41 eV, or 18% of r²SCAN+rVV10's value. RPBE, without dispersion, has the same sign as r²SCAN+rVV10."}, {"quantity": "energy of the deepest bound state that a separate search found", "definition": "From the reactants apart. The potential proposed it, and DFT relaxed it. The way into it wasn't calculated. In it the exchange is done, and the molecule that is to leave is still adsorbed. It has the bonds Ga44–C202 1.95, Ga48–F184 1.84, F183–Ga193 1.98, F184–Ga193 2.01, Ga193–C194 1.93 and Ga193–C198 1.93 Å.", "eV": {"r²SCAN+rVV10": -2.64, "HSE06-D3(BJ)": -2.4, "rev-vdW-DF2": -2.35, "RPBE": -1.24, "ωB97M-V": -2.56}, "agreement": "The slab's 4 methods with dispersion agree on the sign, and span 0.29 eV, or 11% of r²SCAN+rVV10's value. RPBE, without dispersion, has the same sign as r²SCAN+rVV10."}, {"quantity": "rise from that state", "definition": "The energy of the leaving gas and the surface after the step, less that state's. It is the leaving molecule's desorption (with any later settling of the surface), after the exchange, from the most strongly bound state that a separate search found. It matters only if the molecule reaches that state. The other values count from the path's own states.", "eV": {"r²SCAN+rVV10": 2.85, "HSE06-D3(BJ)": 2.63, "rev-vdW-DF2": 2.4, "RPBE": 1.47, "ωB97M-V": 2.76}, "agreement": "The slab's 4 methods with dispersion span 0.45 eV, or 16% of r²SCAN+rVV10's value."}], "notes": ["DFT also converged a saddle of a proposed path, at -0.90 eV from the reactants apart, which isn't on the path that is given."], "states": {"about": "All of these are r²SCAN+rVV10's, unless a key names another method. An atom's number is its place in the cell, and a bonded neighbour is any atom within about 1.3 times the sum of the covalent radii, which at a saddle can be a mere contact. Energies count from the surface before the step, with any arriving gas far away. Stiff vibrations are the harmonic ones above 1300 cm⁻¹, of the atoms around the reacting bonds alone. A slab's gap and edges are those of the whole thin slab at its k-points, surface states and underside included, so they aren't the material's own. Where a molecule has no bound empty level, its LUMO is a state of its box. The dipole is the whole cell's, and is positive where its positive end is on top.", "in_order": [{"state": "the surface before the step", "is": "a minimum", "lengths_Å": {"F183–Ga45": 1.74}, "bonded_neighbours_Å": {"Ga44": "F173 1.83, F96 1.84, F172 1.84, F171 1.85, F175 1.85", "Ga45": "F183 1.74, F174 1.92, F170 1.94, F99 1.94, F175 1.96, F169 1.96", "F183": "Ga45 1.74"}, "bader_charges_e": {"Ga44": 2.23, "Ga45": 2.22, "F183": -0.72}, "gap_eV": {"r²SCAN+rVV10": 4.49, "HSE06-D3(BJ)": 6.03}, "band_edges_from_the_vacuum_eV": {"r²SCAN+rVV10": {"highest_filled": -10.25, "lowest_empty": -5.76}, "HSE06-D3(BJ)": {"highest_filled": -11.43, "lowest_empty": -5.4}}, "dipole_e_Å": 0.0}, {"state": "the arriving gas", "is": "a molecule of GaC₃H₉", "lengths_Å": {"Ga193–C202": 1.96}, "stiff_vibrations_per_cm": [1450, 1454, 3022, 3090, 3118], "bonded_neighbours_Å": {"Ga193": "C194 1.96, C202 1.96, C198 1.96", "C202": "H204 1.09, H203 1.09, H205 1.09, Ga193 1.96"}, "bader_charges_e": {"Ga193": 1.31, "C202": -0.41}, "homo_lumo_gap_eV": {"r²SCAN+rVV10": 5.43, "HSE06-D3(BJ)": 6.16}}, {"state": "the path's start", "is": "no minimum, but the point from which DFT's free relaxation began, as the potential's search placed it", "energy_eV": -0.15, "lengths_Å": {"C202–Ga44": 5.16, "Ga193–F183": 3.8, "Ga193–C202": 1.96, "F183–Ga45": 1.74}}, {"state": "the path's end", "is": "a minimum", "energy_eV": -2.09, "lengths_Å": {"C202–Ga44": 1.97, "Ga193–F183": 1.97, "Ga193–C202": 2.61, "F183–Ga45": 1.86}, "stiff_vibrations_per_cm": [1452, 1473, 3011, 3128, 3163], "bonded_neighbours_Å": {"Ga44": "F172 1.93, F96 1.95, F171 1.95, F173 1.98, F175 2.01, C202 1.97", "Ga45": "F175 1.84, F183 1.86, F99 1.91, F170 1.92, F169 1.92, F174 1.92", "F183": "Ga45 1.86, Ga193 1.97", "Ga193": "C194 1.93, C198 1.93, F183 1.97", "C202": "H203 1.09, H205 1.09, H204 1.09, Ga44 1.97"}, "bader_charges_e": {"Ga44": 1.99, "Ga45": 2.24, "F183": -0.76, "Ga193": 1.43, "C202": -0.43}, "gap_eV": {"r²SCAN+rVV10": 3.42, "HSE06-D3(BJ)": 4.41}, "dipole_e_Å": 1.33}, {"state": "the surface after the step", "is": "a minimum", "lengths_Å": {"C202–Ga44": 1.94}, "stiff_vibrations_per_cm": [1449, 1454, 3050, 3143, 3149], "bonded_neighbours_Å": {"Ga44": "F172 1.93, F96 1.96, F171 1.97, F173 2.03, F175 2.11, C202 1.94", "Ga45": "F175 1.78, F169 1.84, F170 1.87, F99 1.88, F174 1.88", "C202": "H204 1.09, H203 1.09, H205 1.09, Ga44 1.94"}, "bader_charges_e": {"Ga44": 1.91, "Ga45": 2.21, "C202": -0.39}, "gap_eV": {"r²SCAN+rVV10": 2.97, "HSE06-D3(BJ)": 3.96}, "band_edges_from_the_vacuum_eV": {"r²SCAN+rVV10": {"highest_filled": -8.42, "lowest_empty": -5.46}, "HSE06-D3(BJ)": {"highest_filled": -9.05, "lowest_empty": -5.09}}, "dipole_e_Å": 0.43}, {"state": "the leaving gas", "is": "a molecule of GaC₂H₆F", "lengths_Å": {"Ga193–F183": 1.77}, "bonded_neighbours_Å": {"F183": "Ga193 1.77", "Ga193": "F183 1.77, C194 1.94, C198 1.94"}, "bader_charges_e": {"F183": -0.76, "Ga193": 1.49}, "homo_lumo_gap_eV": {"r²SCAN+rVV10": 5.88, "HSE06-D3(BJ)": 6.66}}]}, "structures": {"about": "Positions in Å of the reacting groups and the atoms that hold them, with the vacuum along +z. The minima and saddles are r²SCAN+rVV10's. The slab is periodic in its plane, so two bonded atoms may be printed a cell apart.", "the path's start": "Ga44 1.16 7.78 14.69; Ga45 0.98 4.21 15.13; F96 -0.49 7.33 15.38; F99 -0.83 4.56 14.50; F169 1.25 3.68 13.25; F170 0.52 2.36 15.45; F171 2.96 8.10 14.45; F172 1.01 9.45 15.44; F173 0.60 8.18 13.00; F174 2.83 3.78 15.38; F175 1.54 5.98 14.51; F183 0.65 4.76 16.75; Ga193 1.56 5.36 20.38; C194 -0.16 5.37 21.34; H195 -0.07 6.02 22.22; H196 -0.95 5.79 20.73; H197 -0.46 4.38 21.68; C198 2.61 3.71 20.29; H199 2.02 2.90 19.85; H200 3.54 3.81 19.73; H201 2.86 3.40 21.31; C202 2.28 7.05 19.68; H203 3.04 7.40 20.37; H204 2.77 6.92 18.71; H205 1.52 7.83 19.60", "the path's end": "Ga44 1.30 7.73 15.07; Ga45 1.01 4.16 14.99; F96 -0.58 7.26 15.29; F99 -0.82 4.52 14.61; F169 1.25 3.55 13.18; F170 0.54 2.36 15.44; F171 3.07 8.14 14.36; F172 0.89 9.59 15.33; F173 0.76 8.03 13.19; F174 2.85 3.75 15.37; F175 1.54 5.83 14.43; F183 0.74 4.57 16.78; Ga193 1.64 5.20 18.42; C194 0.13 5.63 19.54; H195 0.39 6.41 20.25; H196 -0.71 5.96 18.93; H197 -0.17 4.74 20.10; C198 3.42 4.45 18.41; H199 3.40 3.47 17.93; H200 4.12 5.10 17.89; H201 3.76 4.33 19.44; C202 1.75 7.35 16.95; H203 2.18 8.20 17.47; H204 2.51 6.56 16.92; H205 0.79 7.08 17.39", "the deeper bound state": "Ga44 1.29 7.71 15.14; Ga45 2.02 18.25 14.76; Ga47 1.76 14.78 14.88; Ga48 1.46 11.30 14.97; F96 -0.62 7.30 15.29; F99 0.19 18.72 14.84; F169 2.29 17.64 13.06; F170 1.52 16.64 15.46; F171 3.05 8.13 14.37; F172 0.90 9.60 15.38; F173 0.76 8.00 13.22; F174 3.77 17.99 15.43; F175 2.46 19.95 14.41; F183 2.30 14.41 16.60; F184 1.16 11.91 16.68; Ga193 1.95 13.13 18.07; C194 3.69 12.38 18.42; H195 4.45 13.06 18.04; H196 3.86 12.24 19.49; H197 3.79 11.41 17.93; C198 0.34 13.81 18.88; H199 0.57 14.53 19.66; H200 -0.29 14.29 18.14; H201 -0.23 12.99 19.34; C202 1.72 7.23 16.98; H203 2.26 8.05 17.45; H204 2.35 6.34 17.03; H205 0.79 7.05 17.51"}, "run_times": ["search for a molecule's low forms with the learned potential OrbMol-v2, 2 runs (10 to 13 atoms): 24 to 27 s each on 8 vCPUs (AMD EPYC).", "search for the step's paths with the learned potential PET-MAD and D3(BJ) (205 atoms): 8,326 s on 16 vCPUs (AMD EPYC).", "r²SCAN+rVV10 relaxation, with the learned potential PET-MAD choosing the steps, 12 runs (192 to 205 atoms): 59 to 563 s each on 16 vCPUs (AMD EPYC, AMD EPYC 9755, Intel Xeon, Intel Xeon 6975P-C).", "r²SCAN+rVV10 single point, with a search for lower electronic states, 14 runs (192 to 205 atoms): 106 to 409 s each on 16 vCPUs (AMD EPYC, AMD EPYC 9755, Intel Xeon, Intel Xeon 6975P-C).", "r²SCAN+rVV10 relaxation of a molecule in the DFT code, with the learned potential PET-MAD choosing the steps, 3 runs (10 to 13 atoms): 33 to 149 s each on 8 vCPUs (AMD EPYC, Intel Xeon).", "r²SCAN+rVV10 single point of a molecule in the DFT code, with a search for lower electronic states, 5 runs (10 to 13 atoms): 36 to 137 s each on 8 vCPUs (AMD EPYC, Intel Xeon).", "r²SCAN+rVV10 search for saddles and their ends in the DFT code, with the learned potential PET-MAD choosing the steps (205 atoms): 4,793 s on 16 vCPUs (AMD EPYC).", "rev-vdW-DF2 single point of a molecule in the DFT code, with a search for lower electronic states, 4 runs (10 to 13 atoms): 23 to 208 s each on 8 vCPUs (AMD EPYC, Intel Xeon).", "RPBE single point of a molecule in the DFT code, with a search for lower electronic states, 4 runs (10 to 13 atoms): 14 to 171 s each on 8 vCPUs (AMD EPYC, Intel Xeon).", "HSE06-D3(BJ) single point of a molecule in the DFT code, with a search for lower electronic states, 3 runs (10 to 13 atoms): 41 to 55 s each on 8 vCPUs (AMD EPYC, Intel Xeon).", "ωB97M-V single point of a molecule in the DFT code, with a search for lower electronic states, 2 runs (10 to 13 atoms): 85 to 404 s each on 8 vCPUs (AMD EPYC, Intel Xeon).", "rev-vdW-DF2 single point, with a search for lower electronic states, 3 runs (192 to 205 atoms): 71 to 132 s each on 16 vCPUs (AMD EPYC).", "RPBE single point, with a search for lower electronic states, 3 runs (192 to 205 atoms): 50 to 132 s each on 16 vCPUs (AMD EPYC).", "HSE06-D3(BJ) single point, with a search for lower electronic states, 2 runs (192 to 195 atoms): 21 to 28 s each on one H200.", "ωB97M-V single point, with a search for lower electronic states, 2 runs (192 to 195 atoms): 58 to 64 s each on one H200.", "rev-vdW-DF2 single points on 2 structures in the DFT code, with a search for lower electronic states (205 atoms): 342 s on 16 vCPUs (Intel Xeon 6975P-C).", "RPBE single points on 2 structures in the DFT code, with a search for lower electronic states (205 atoms): 551 s on 16 vCPUs (Intel Xeon).", "HSE06-D3(BJ) single points on 2 structures in the DFT code, with a search for lower electronic states (205 atoms): 61 s on one H100.", "ωB97M-V single points on 2 structures in the DFT code, with a search for lower electronic states (205 atoms): 138 s on one H100.", "r²SCAN+rVV10 force constants by finite differences in the DFT code, 3 runs (192 to 205 atoms): 2,353 to 3,098 s each on 16 vCPUs (AMD EPYC, Intel Xeon).", "r²SCAN+rVV10 force constants by finite differences in the DFT code, 2 runs (10 to 13 atoms): 175 to 622 s each on 8 vCPUs (Intel Xeon).", "search for bound states with the learned potential PET-MAD and D3(BJ) (205 atoms): 426 s on 16 vCPUs (Intel Xeon).", "HSE06-D3(BJ) single point, with a search for lower electronic states (205 atoms): 26 s on one H100.", "ωB97M-V single point, with a search for lower electronic states (205 atoms): 77 s on one H100.", "search for low forms with the learned potential PET-MAD and D3(BJ) (195 atoms): 1,889 s on 16 vCPUs (AMD EPYC).", "r²SCAN+rVV10 relaxation of a molecule in the DFT code, with the learned potential OrbMol-v2 choosing the steps, 2 runs (10 to 13 atoms): 18 to 20 s each on 16 vCPUs (AMD EPYC).", "HSE06-D3(BJ) single point of a molecule in the DFT code, with a search for lower electronic states (13 atoms): 14 s on one H200.", "ωB97M-V single point of a molecule in the DFT code, with a search for lower electronic states, 2 runs (10 to 13 atoms): 19 to 20 s each on one H200.", "a run of the DFT code that needed more memory (10 atoms): 65 s on 8 vCPUs (AMD EPYC)."]}